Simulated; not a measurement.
{"formula": "LiYbW2O8", "space_group": "P2/c", "property": "relaxed structure and ground state", "method": {"name": "revPBE", "program": "dft", "in_general": "The crystal is relaxed with density functional theory in a plane-wave PAW code, using revPBE, a GGA functional, with spin. DFT starts from a learned potential's guess (PET-MAD or PET-OMat) where that lies near the starting structure, and from the starting structure too where the guess goes far. A few collinear magnetic orders are tried wherever a moment survives, and the relaxation keeps the starting symmetry unless such an order lowers it. All this is at 0 K, for perfectly ordered crystals, without zero-point energy, spin–orbit coupling, a Hubbard U or long-range dispersion forces.", "caveats": ["The ground state's runs didn't search the filling of the open d or f shell, so a state of lower energy, perhaps with a gap, may have been missed."]}, "notes": ["Yb's 4f electrons are in the valence. Functionals often place such levels poorly, and we haven't tested revPBE on them."], "values": {"volume_Å3_per_atom": 12.87, "density_g_per_cm3": 7.27, "formation_energy_eV_per_atom": -2.257, "band_gap_eV": 0.0, "magnetic_order": "ferromagnetic", "net_spin_moment_μB_per_formula_unit": 1.0, "largest_atomic_spin_moment_μB": 0.8}, "structure": {"cell": {"a": 5.039, "b": 6.102, "c": 11.063, "beta": 114.78}, "sites": [["Li", "2e", 0, 0.255, 0.25], ["Yb", "2f", 0.5, 0.8221, 0.25], ["W", "4g", 0.2652, 0.3251, 0.0172], ["O", "4g", 0.1567, 0.3955, 0.597], ["O", "4g", 0.2278, 0.1326, 0.1316], ["O", "4g", 0.2834, 0.1503, 0.8888], ["O", "4g", 0.3486, 0.4045, 0.3895]], "relaxed_in": "revPBE", "starting_structure": "a calculated one from the Materials Project", "before_relaxation": {"space_group": "P2/c", "cell": {"a": 5.073, "b": 6.027, "c": 11.146, "beta": 114.66}, "sites": [["Li", "2e", 0, 0.2273, 0.25], ["Yb", "2f", 0.5, 0.8395, 0.25], ["W", "4g", 0.2564, 0.3289, 0.0113], ["O", "4g", 0.1605, 0.3855, 0.5946], ["O", "4g", 0.2283, 0.1484, 0.1357], ["O", "4g", 0.2799, 0.1316, 0.8921], ["O", "4g", 0.3359, 0.4095, 0.3931]]}}, "notes_on_the_results": {"notes": ["Relaxed LiYbW₂O₈: space group P2/c, 24 atoms in the primitive cell, 12.87 Å³ per atom, 7.27 g/cm³", "Neighbours: Li has 4 O (2 at 2.01 and 2 at 2.20 Å) [LiO₄, with angles of 96, 102, 126 and 140°]. Yb has 6 O (2 at 2.23, 2 at 2.27 and 2 at 2.38 Å) [YbO₆ octahedron, angles 75 to 109°]. W has 6 O at 1.79 to 2.32 Å [WO₆ octahedron, uneven bonds, angles 72 to 103°]. O1 has 2 W at 2.01 and 2.10 Å and 1 Yb at 2.27 Å. O2 has 1 W at 1.79 Å, 1 Li at 2.20 Å and 1 Yb at 2.38 Å. O3 has 1 W at 1.81 Å and 1 Yb at 2.23 Å. O4 has 2 W at 1.84 and 2.32 Å and 1 Li at 2.01 Å. The shortest W–W distance is 3.31 Å, Li–W 3.39 Å, Li–Yb 3.65 Å and Yb–W 3.73 Å.", "DFT ends in this structure both from the starting structure and from a learned potential's guess.", "Formation energy: −2.257 eV per atom, from bcc Li (space group Im-3m), fcc Yb (space group Fm-3m), bcc W (space group Im-3m) and O₂ molecules.", "Magnetism: ferromagnetic, with a net moment of 1.00 μB per formula unit (μ₀M = 0.075 T). The moments within atomic spheres, whose radii are about 0.4 of each atom's shortest bond and so grow with it, are Yb 0.80, O3 0.04 μB.", "This is the lowest state found from 14 collinear starts. On the structure relaxed from parallel spins, rougher runs with fewer k-points give the states these energies in meV per Yb, by the share of Yb–Yb pairs that are opposed: parallel, 0; all at 5.04 Å, all at 5.94 Å and half at 6.11 Å, +0.4; all at 5.04 Å, none at 5.94 Å and all at 6.11 Å, +0.9; all at 5.04 Å, half at 5.94 Å and 1/4 at 6.11 Å, +3.2. With each relaxed and with the full k-points, the best other state lies 11.7 meV per Yb higher. The list leaves out further states, from +3.5 up.", "Band gap (revPBE): none, or under 0.05 eV. Its Fermi level lies about 0.1 eV below a gap of about 3.3 eV, with 2 holes between them for every 24 atoms. The density of states at the Fermi level, averaged over about 0.1 eV, is 0.74 per eV per atom. Its spin polarisation is 100%, in favour of the minority spin. It is a half-metal: the majority spin has a gap of 3.64 eV, with the Fermi level 0.27 eV above the gap's lower edge."]}, "run_times": {"this_calculation": ["The learned potential PET-MAD, first guess at the structure, which DFT may not use (24 atoms): 14 s on 4 vCPUs (Intel Xeon).", "revPBE single point, 3 runs (24 atoms): from 19 s (72 k-points, light settings) to 56 s (36 k-points, spin-polarised) on 4 vCPUs (AMD EPYC), summing to 1.8 min.", "revPBE single point, 22 runs (spin-polarised): from 16 s (48 atoms, 36 k-points, light settings) to 2.9 min (24 atoms, 72 k-points, light settings) on 16 vCPUs, summing to 22 min.", "revPBE relaxation, 3 runs (spin-polarised): from 79 s (48 atoms, 63 k-points, 4 steps) to 9.4 min (24 atoms, 120 k-points, 12 steps) on 16 vCPUs, summing to 15 min.", "revPBE single point with band energies, 2 runs (24 atoms, 320 k-points, spin-polarised): 57 s (bands at 32 k-points) and 3.3 min (bands at 236 k-points) on 16 vCPUs.", "Together these used 11 vCPU-hours."]}}